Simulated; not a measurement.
{"material": "amorphous Mg₀.₈Si₀.₂O₀.₈₇N₀.₂₂ on GaN", "family": "amorphous insulators on GaN and silicon carbide", "design": {"channel": "GaN", "host": "Mg", "guest": "Si", "share": 0.2, "nitrogen": 0.2}, "what": "one periodic stack of amorphous Mg₀.₈Si₀.₂O₀.₈₇N₀.₂₂ and GaN(0001), with two interfaces", "formula": "Ga120Mg53H18N136O64Si13", "method": "Quenched from the melt with the learned potential PET-MAD, and partly relaxed in r²SCAN with the channel's inner planes held. The barriers use this stack's line-up, HSE06 edges for the channel, and dielectric-dependent PBE0 edges for the vibrating glass. The channel is two mirrored halves, whose backs are capped with hydrogen and face each other across a gap.", "check_against_measurements": {"summary": "Barriers for holes were compared with 18 photoemission values from three groups, mostly of simple oxides on GaN. A change of insulator within one group's values was 0.63 eV off, against 1.03 eV for predicting no change, but among the metal oxides alone it was hardly better than predicting no change. Barriers for electrons failed the same check (1.6 eV off, no better than no change), and oxynitrides, the interface's own dipole and the other properties are unchecked.", "properties": {"barrier for holes": {"bar": "missed, with an error in a change of 0.63 eV, where 0.5 was allowed and predicting no change gives 1.03", "least_change_taken_as_resolved": "0.65 eV"}}, "failed": {"barrier for electrons": "an error in a change of 1.63 eV, against a bar of 0.50 and 1.60 for predicting no change"}}, "known_limit": "Against 12 measured cases on GaN and SiC, ten of this method's conduction edges were within about 0.8 eV, as often high as low. MgO's was about 3 eV too low, and that of an oxide of Al and Ti 1.5 eV too high. So a change in the barrier for electrons between insulators was no better than predicting none.", "caveats": ["By our own rule, a cell is partly crystallised if its cations' strongest Bragg peak is over half a perfect crystal's. Glassy ones have 0.15 to 0.4 of it, and some lie between.", "The hybrid's gaps of these glasses can miss those of real films by about 2 eV either way. Silica's is 9.9 eV against a measured 8.9 (Afanas'ev and Stesmans, 2000), and MgO's barriers on GaN are 2.3 eV for holes and 0.1 for electrons, against a measured 1.2 and 2.8 (Supardan and colleagues, 2019)."], "why_null": "On GaN, this method put the conduction edge about 3 eV too low for MgO, and 1.5 eV too high for an oxide of Al and Ti, so it gives no barrier for electrons for insulators like those.", "against_photoemission": "This very pair wasn't compared. In the check's MgO on GaN, the insulator's conduction edge over the channel's valence edge is 2.91 eV below one group's measured value, and the barrier for holes is 1.12 eV above one group's measured value. Nitrogen moves the valence edge, and this design may miss by another amount.", "quench_ps": 13.8, "partly_crystallised": false, "strongest_bragg_peak_of_the_cations": 0.225, "barriers_ev": {"electrons": null, "holes": 0.528}, "r2scan_gap_at_one_k_point_ev": 1.674, "largest_force_left_ev_angstrom": 0.06, "structure_from_learned_potential": {"lattice_angstrom": [[9.567, 5.524, 0.0], [-9.567, 5.524, 0.0], [0.0, 0.0, 47.345]], "sites_fractional": [["Ga", 0.9984, 0.4981, 0.5925], ["Ga", 0.1644, 0.8319, 0.5892], ["Ga", 0.9973, 0.9972, 0.5929], ["Ga", 0.1697, 0.3341, 0.5953], ["Ga", 0.3318, 0.6671, 0.5937], ["Ga", 0.3303, 0.1651, 0.5931], ["Ga", 0.508, 0.4983, 0.5943], ["Ga", 0.6644, 0.8366, 0.5929], ["Ga", 0.4907, 0.9971, 0.5941], ["Ga", 0.6661, 0.3332, 0.5903], ["Ga", 0.8337, 0.6699, 0.59], ["Ga", 0.8302, 0.1642, 0.5935], ["N", 0.165, 0.6634, 0.5789], ["N", 0.3298, 0.9998, 0.5775], ["N", 0.1638, 0.1673, 0.5799], ["N", 0.3374, 0.4991, 0.5813], ["N", 0.4966, 0.8335, 0.5795], ["N", 0.4986, 0.3314, 0.5787], ["N", 0.6658, 0.6693, 0.5791], ["N", 0.8308, 0.0002, 0.579], ["N", 0.6637, 0.164, 0.5799], ["N", 0.8336, 0.5009, 0.5784], ["N", 0.9984, 0.8336, 0.5779], ["N", 0.0007, 0.3311, 0.5805], ["Ga", 0.167, 0.6659, 0.5375], ["Ga", 0.3339, 0.0009, 0.5372], ["Ga", 0.1664, 0.1671, 0.5384], ["Ga", 0.3339, 0.4995, 0.5389], ["Ga", 0.4994, 0.8335, 0.5382], ["Ga", 0.4991, 0.3331, 0.5376], ["Ga", 0.6657, 0.667, 0.5377], ["Ga", 0.8329, 1.0, 0.5379], ["Ga", 0.6661, 0.1654, 0.5381], ["Ga", 0.8338, 0.5001, 0.5372], ["Ga", 0.9999, 0.8341, 0.5369], ["Ga", 0.0005, 0.3325, 0.5385], ["N", 0.0, 0.5, 0.5242], ["N", 0.1667, 0.8333, 0.5242], ["N", 0.0, 0.0, 0.5242], ["N", 0.1667, 0.3333, 0.5242], ["N", 0.3333, 0.6667, 0.5242], ["N", 0.3333, 0.1667, 0.5242], ["N", 0.5, 0.5, 0.5242], ["N", 0.6667, 0.8333, 0.5242], ["N", 0.5, 0.0, 0.5242], ["N", 0.6667, 0.3333, 0.5242], ["N", 0.8333, 0.6667, 0.5242], ["N", 0.8333, 0.1667, 0.5242], ["Ga", 0.0, 0.5, 0.4829], ["Ga", 0.1667, 0.8333, 0.4829], ["Ga", 0.0, 0.0, 0.4829], ["Ga", 0.1667, 0.3333, 0.4829], ["Ga", 0.3333, 0.6667, 0.4829], ["Ga", 0.3333, 0.1667, 0.4829], ["Ga", 0.5, 0.5, 0.4829], ["Ga", 0.6667, 0.8333, 0.4829], ["Ga", 0.5, 0.0, 0.4829], ["Ga", 0.6667, 0.3333, 0.4829], ["Ga", 0.8333, 0.6667, 0.4829], ["Ga", 0.8333, 0.1667, 0.4829], ["N", 0.1667, 0.6667, 0.4694], ["N", 0.3333, 1.0, 0.4694], ["N", 0.1667, 0.1667, 0.4694], ["N", 0.3333, 0.5, 0.4694], ["N", 0.5, 0.8333, 0.4694], ["N", 0.5, 0.3333, 0.4694], ["N", 0.6667, 0.6667, 0.4694], ["N", 0.8333, 1.0, 0.4694], ["N", 0.6667, 0.1667, 0.4694], ["N", 0.8333, 0.5, 0.4694], ["N", 0.0, 0.8333, 0.4694], ["N", 1.0, 0.3333, 0.4694], ["Ga", 0.1667, 0.6667, 0.428], ["Ga", 0.3333, 1.0, 0.428], ["Ga", 0.1667, 0.1667, 0.428], ["Ga", 0.3333, 0.5, 0.428], ["Ga", 0.5, 0.8333, 0.428], ["Ga", 0.5, 0.3333, 0.428], ["Ga", 0.6667, 0.6667, 0.428], ["Ga", 0.8333, 1.0, 0.428], ["Ga", 0.6667, 0.1667, 0.428], ["Ga", 0.8333, 0.5, 0.428], ["Ga", 0.0, 0.8333, 0.428], ["Ga", 1.0, 0.3333, 0.428], ["N", 0.0, 0.5, 0.4145], ["N", 0.1667, 0.8333, 0.4145], ["N", 0.0, 0.0, 0.4145], ["N", 0.1667, 0.3333, 0.4145], ["N", 0.3333, 0.6667, 0.4145], ["N", 0.3333, 0.1667, 0.4145], ["N", 0.5, 0.5, 0.4145], ["N", 0.6667, 0.8333, 0.4145], ["N", 0.5, 0.0, 0.4145], ["N", 0.6667, 0.3333, 0.4145], ["N", 0.8333, 0.6667, 0.4145], ["N", 0.8333, 0.1667, 0.4145], ["Ga", 0.0, 0.5, 0.3732], ["Ga", 0.1667, 0.8333, 0.3732], ["Ga", 0.0, 0.0, 0.3732], ["Ga", 0.1667, 0.3333, 0.3732], ["Ga", 0.3333, 0.6667, 0.3732], ["Ga", 0.3333, 0.1667, 0.3732], ["Ga", 0.5, 0.5, 0.3732], ["Ga", 0.6667, 0.8333, 0.3732], ["Ga", 0.5, 0.0, 0.3732], ["Ga", 0.6667, 0.3333, 0.3732], ["Ga", 0.8333, 0.6667, 0.3732], ["Ga", 0.8333, 0.1667, 0.3732], ["N", 0.1667, 0.6667, 0.3597], ["N", 0.3333, 1.0, 0.3597], ["N", 0.1667, 0.1667, 0.3597], ["N", 0.3333, 0.5, 0.3597], ["N", 0.5, 0.8333, 0.3597], ["N", 0.5, 0.3333, 0.3597], ["N", 0.6667, 0.6667, 0.3597], ["N", 0.8333, 1.0, 0.3597], ["N", 0.6667, 0.1667, 0.3597], ["N", 0.8333, 0.5, 0.3597], ["N", 0.0, 0.8333, 0.3597], ["N", 1.0, 0.3333, 0.3597], ["H", 0.3333, 1.0, 0.3381], ["H", 0.1667, 0.1667, 0.3381], ["H", 0.3333, 0.5, 0.3381], ["H", 0.5, 0.8333, 0.3381], ["H", 0.6667, 0.6667, 0.3381], ["H", 0.6667, 0.1667, 0.3381], ["H", 0.8333, 0.5, 0.3381], ["H", 0.0, 0.8333, 0.3381], ["H", 1.0, 0.3333, 0.3381], ["Ga", 0.0028, 0.5035, 0.9989], ["Ga", 0.1672, 0.834, 0.0027], ["Ga", 0.9998, 0.0019, 0.9977], ["Ga", 0.1659, 0.3328, 0.0014], ["Ga", 0.3355, 0.6681, 0.9983], ["Ga", 0.3311, 0.1642, 0.9998], ["Ga", 0.5004, 0.501, 0.002], ["Ga", 0.6696, 0.8397, 0.9984], ["Ga", 0.5038, 0.9999, 0.9999], ["Ga", 0.6666, 0.3347, 0.9995], ["Ga", 0.837, 0.6688, 0.0031], ["Ga", 0.8371, 0.1716, 0.9993], ["N", 0.1701, 0.6676, 0.0136], ["N", 0.3361, 0.0008, 0.0132], ["N", 0.166, 0.1647, 0.0134], ["N", 0.3335, 0.5027, 0.0136], ["N", 0.4986, 0.8326, 0.0134], ["N", 0.499, 0.3314, 0.0134], ["N", 0.669, 0.669, 0.0137], ["N", 0.8379, 0.0057, 0.0133], ["N", 0.668, 0.1689, 0.0129], ["N", 0.8335, 0.499, 0.0137], ["N", 0.0019, 0.838, 0.0141], ["N", 0.001, 0.3378, 0.0136], ["Ga", 0.1675, 0.6659, 0.0549], ["Ga", 0.3345, 0.0006, 0.0549], ["Ga", 0.1661, 0.1657, 0.0547], ["Ga", 0.3331, 0.5009, 0.055], ["Ga", 0.4997, 0.8328, 0.0545], ["Ga", 0.5, 0.3328, 0.0549], ["Ga", 0.6669, 0.6677, 0.055], ["Ga", 0.8342, 0.0008, 0.0543], ["Ga", 0.6672, 0.1669, 0.0545], ["Ga", 0.8335, 0.4992, 0.055], ["Ga", 0.0004, 0.8351, 0.0554], ["Ga", 0.9997, 0.3338, 0.0548], ["N", 0.0, 0.5, 0.0684], ["N", 0.1667, 0.8333, 0.0684], ["N", 0.0, 0.0, 0.0684], ["N", 0.1667, 0.3333, 0.0684], ["N", 0.3333, 0.6667, 0.0684], ["N", 0.3333, 0.1667, 0.0684], ["N", 0.5, 0.5, 0.0684], ["N", 0.6667, 0.8333, 0.0684], ["N", 0.5, 0.0, 0.0684], ["N", 0.6667, 0.3333, 0.0684], ["N", 0.8333, 0.6667, 0.0684], ["N", 0.8333, 0.1667, 0.0684], ["Ga", 0.0, 0.5, 0.1097], ["Ga", 0.1667, 0.8333, 0.1097], ["Ga", 0.0, 0.0, 0.1097], ["Ga", 0.1667, 0.3333, 0.1097], ["Ga", 0.3333, 0.6667, 0.1097], ["Ga", 0.3333, 0.1667, 0.1097], ["Ga", 0.5, 0.5, 0.1097], ["Ga", 0.6667, 0.8333, 0.1097], ["Ga", 0.5, 0.0, 0.1097], ["Ga", 0.6667, 0.3333, 0.1097], ["Ga", 0.8333, 0.6667, 0.1097], ["Ga", 0.8333, 0.1667, 0.1097], ["N", 0.1667, 0.6667, 0.1232], ["N", 0.3333, 1.0, 0.1232], ["N", 0.1667, 0.1667, 0.1232], ["N", 0.3333, 0.5, 0.1232], ["N", 0.5, 0.8333, 0.1232], ["N", 0.5, 0.3333, 0.1232], ["N", 0.6667, 0.6667, 0.1232], ["N", 0.8333, 1.0, 0.1232], ["N", 0.6667, 0.1667, 0.1232], ["N", 0.8333, 0.5, 0.1232], ["N", 0.0, 0.8333, 0.1232], ["N", 1.0, 0.3333, 0.1232], ["Ga", 0.1667, 0.6667, 0.1646], ["Ga", 0.3333, 1.0, 0.1646], ["Ga", 0.1667, 0.1667, 0.1646], ["Ga", 0.3333, 0.5, 0.1646], ["Ga", 0.5, 0.8333, 0.1646], ["Ga", 0.5, 0.3333, 0.1646], ["Ga", 0.6667, 0.6667, 0.1646], ["Ga", 0.8333, 1.0, 0.1646], ["Ga", 0.6667, 0.1667, 0.1646], ["Ga", 0.8333, 0.5, 0.1646], ["Ga", 0.0, 0.8333, 0.1646], ["Ga", 1.0, 0.3333, 0.1646], ["N", 0.0, 0.5, 0.1781], ["N", 0.1667, 0.8333, 0.1781], ["N", 0.0, 0.0, 0.1781], ["N", 0.1667, 0.3333, 0.1781], ["N", 0.3333, 0.6667, 0.1781], ["N", 0.3333, 0.1667, 0.1781], ["N", 0.5, 0.5, 0.1781], ["N", 0.6667, 0.8333, 0.1781], ["N", 0.5, 0.0, 0.1781], ["N", 0.6667, 0.3333, 0.1781], ["N", 0.8333, 0.6667, 0.1781], ["N", 0.8333, 0.1667, 0.1781], ["Ga", 0.0, 0.5, 0.2194], ["Ga", 0.1667, 0.8333, 0.2194], ["Ga", 0.0, 0.0, 0.2194], ["Ga", 0.1667, 0.3333, 0.2194], ["Ga", 0.3333, 0.6667, 0.2194], ["Ga", 0.3333, 0.1667, 0.2194], ["Ga", 0.5, 0.5, 0.2194], ["Ga", 0.6667, 0.8333, 0.2194], ["Ga", 0.5, 0.0, 0.2194], ["Ga", 0.6667, 0.3333, 0.2194], ["Ga", 0.8333, 0.6667, 0.2194], ["Ga", 0.8333, 0.1667, 0.2194], ["N", 0.1667, 0.6667, 0.2329], ["N", 0.3333, 1.0, 0.2329], ["N", 0.1667, 0.1667, 0.2329], ["N", 0.3333, 0.5, 0.2329], ["N", 0.5, 0.8333, 0.2329], ["N", 0.5, 0.3333, 0.2329], ["N", 0.6667, 0.6667, 0.2329], ["N", 0.8333, 1.0, 0.2329], ["N", 0.6667, 0.1667, 0.2329], ["N", 0.8333, 0.5, 0.2329], ["N", 0.0, 0.8333, 0.2329], ["N", 1.0, 0.3333, 0.2329], ["H", 0.3333, 1.0, 0.2545], ["H", 0.1667, 0.1667, 0.2545], ["H", 0.3333, 0.5, 0.2545], ["H", 0.5, 0.8333, 0.2545], ["H", 0.6667, 0.6667, 0.2545], ["H", 0.6667, 0.1667, 0.2545], ["H", 0.8333, 0.5, 0.2545], ["H", 0.0, 0.8333, 0.2545], ["H", 1.0, 0.3333, 0.2545], ["O", 0.0197, 0.7215, 0.9168], ["Mg", 0.5263, 0.2107, 0.6539], ["Mg", 0.3801, 0.0752, 0.7611], ["Mg", 0.9959, 0.1529, 0.6469], ["O", 0.8634, 0.6723, 0.9624], ["O", 0.9437, 0.8685, 0.7167], ["Si", 0.186, 0.2707, 0.8945], ["Mg", 0.5419, 0.567, 0.833], ["Mg", 0.6449, 0.6671, 0.8831], ["O", 0.5244, 0.8706, 0.6843], ["Si", 0.4195, 0.0449, 0.8888], ["O", 0.3137, 0.7583, 0.8426], ["O", 0.6854, 0.3623, 0.6309], ["O", 0.5135, 0.1481, 0.7915], ["Mg", 0.8385, 0.3518, 0.9415], ["Mg", 0.1561, 0.6136, 0.7182], ["Mg", 0.0623, 0.8074, 0.7389], ["O", 0.9998, 0.9966, 0.9576], ["O", 0.504, 0.0033, 0.96], ["Mg", 0.6826, 0.0157, 0.9424], ["Mg", 0.4938, 0.1621, 0.9437], ["O", 0.6526, 0.8374, 0.6326], ["Mg", 0.4944, 0.6489, 0.6451], ["N", 0.7364, 0.7029, 0.8157], ["N", 0.2447, 0.5716, 0.7589], ["N", 0.1007, 0.3472, 0.9084], ["Mg", 0.7628, 0.4904, 0.8348], ["O", 0.2328, 0.3094, 0.8596], ["Mg", 0.6723, 0.5194, 0.9461], ["Mg", 0.12, 0.673, 0.8326], ["O", 0.6048, 0.9351, 0.8371], ["Mg", 0.9597, 0.3384, 0.8801], ["Mg", 0.7468, 0.7423, 0.7282], ["Mg", 0.6905, 0.0908, 0.8705], ["O", 0.8422, 0.1897, 0.9599], ["Mg", 0.3292, 0.1063, 0.7006], ["Mg", 0.5434, 0.3532, 0.7814], ["O", 0.4676, 0.0757, 0.7231], ["O", 0.9803, 0.5939, 0.7328], ["Si", 0.0096, 0.6757, 0.9491], ["O", 0.3343, 0.6668, 0.9562], ["Si", 0.7524, 0.6377, 0.7838], ["O", 0.1718, 0.3332, 0.6371], ["N", 0.0959, 0.0909, 0.8992], ["Mg", 0.8519, 0.2598, 0.8223], ["O", 0.1755, 0.9955, 0.7622], ["O", 0.1474, 0.2862, 0.7785], ["Mg", 0.0682, 0.8861, 0.794], ["O", 0.3279, 0.6559, 0.6329], ["N", 0.4587, 0.9934, 0.6336], ["O", 0.1434, 0.7196, 0.79], ["Mg", 0.8785, 0.1833, 0.7054], ["O", 0.4152, 0.5987, 0.6848], ["Mg", 0.8156, 0.8428, 0.6525], ["Mg", 0.3302, 0.845, 0.944], ["N", 0.0081, 0.5267, 0.9586], ["Mg", 0.5084, 0.1959, 0.8304], ["O", 0.8542, 0.4171, 0.9027], ["Mg", 0.1593, 0.4836, 0.9421], ["Mg", 0.9292, 0.1862, 0.7692], ["O", 0.8315, 0.6646, 0.6307], ["Si", 0.0007, 0.0319, 0.7101], ["Mg", 0.155, 0.5018, 0.6538], ["O", 0.1642, 0.8413, 0.6289], ["O", 0.2485, 0.8011, 0.7378], ["O", 0.7826, 0.064, 0.9066], ["Mg", 0.5305, 0.3926, 0.7215], ["O", 0.3278, 0.1598, 0.96], ["N", 0.6712, 0.8478, 0.96], ["O", 0.9498, 0.3635, 0.6878], ["O", 0.8869, 0.1547, 0.8537], ["Si", 0.4682, 0.8141, 0.8552], ["O", 0.3149, 0.9732, 0.9161], ["Mg", 0.8135, 0.981, 0.8264], ["O", 0.4554, 0.2927, 0.6846], ["Si", 0.6997, 0.5137, 0.6443], ["O", 0.6573, 0.1815, 0.6789], ["O", 0.6634, 0.3415, 0.9589], ["O", 0.9107, 0.7406, 0.7707], ["O", 0.6897, 0.7438, 0.6858], ["Mg", 0.4794, 0.6686, 0.7629], ["O", 0.674, 0.6597, 0.9217], ["N", 0.9435, 0.677, 0.8467], ["N", 0.6217, 0.5869, 0.7589], ["O", 0.2438, 0.4836, 0.8139], ["Mg", 0.5218, 0.6701, 0.9445], ["O", 0.5762, 0.7782, 0.7291], ["O", 0.1659, 0.3285, 0.9626], ["O", 0.9941, 0.4959, 0.6317], ["Mg", 0.26, 0.5429, 0.8548], ["O", 0.9729, 0.983, 0.6309], ["Mg", 0.6339, 0.003, 0.6516], ["O", 0.451, 0.3624, 0.8185], ["O", 0.3489, 0.335, 0.9073], ["Mg", 0.6809, 0.3468, 0.883], ["Si", 0.8828, 0.7889, 0.8399], ["Mg", 0.8229, 0.8229, 0.9434], ["Mg", 0.9025, 0.0277, 0.8827], ["Mg", 0.5807, 0.0068, 0.7984], ["Mg", 0.518, 0.9246, 0.7333], ["Si", 0.1612, 0.4443, 0.7837], ["Mg", 0.1624, 0.0063, 0.9331], ["Mg", 0.4198, 0.3242, 0.8694], ["Si", 0.547, 0.7424, 0.6956], ["Si", 0.3005, 0.99, 0.6411], ["Mg", 0.994, 0.1713, 0.9379], ["N", 0.7106, 0.281, 0.8455], ["O", 0.1516, 0.8186, 0.9626], ["Si", 0.6293, 0.1854, 0.7135], ["O", 0.4808, 0.9339, 0.8813], ["N", 0.4495, 0.8432, 0.7741], ["O", 0.7586, 0.4893, 0.7915], ["N", 0.3675, 0.1112, 0.8626], ["Mg", 0.859, 0.4674, 0.7053], ["O", 0.1556, 0.6514, 0.6778], ["O", 0.7127, 0.1161, 0.7288], ["Mg", 0.1556, 0.0345, 0.8613], ["O", 0.496, 0.4947, 0.9627], ["Mg", 0.9781, 0.6011, 0.884], ["O", 0.8098, 0.8338, 0.8662], ["O", 0.9185, 0.0533, 0.6831], ["N", 0.3278, 0.1509, 0.6328], ["O", 0.8233, 0.1615, 0.6337], ["O", 0.6172, 0.4811, 0.8663], ["Si", 0.2767, 0.7421, 0.7683], ["Mg", 0.8363, 0.3321, 0.6526], ["Mg", 0.0202, 0.668, 0.6512], ["N", 0.4776, 0.6674, 0.8629], ["O", 0.786, 0.5215, 0.6731], ["Mg", 0.1986, 0.1812, 0.7504], ["O", 0.9706, 0.1187, 0.7351], ["O", 0.4028, 0.2673, 0.7503], ["O", 0.681, 0.3429, 0.724], ["O", 0.0709, 0.5154, 0.8594], ["Mg", 0.3529, 0.3273, 0.6533], ["Mg", 0.2505, 0.3078, 0.818], ["Mg", 0.3386, 0.8016, 0.664], ["N", 0.008, 0.9534, 0.8279], ["Mg", 0.332, 0.331, 0.9477], ["O", 0.1683, 0.122, 0.7082], ["O", 0.2859, 0.9563, 0.6748], ["N", 0.5411, 0.4987, 0.6352], ["Mg", 0.9488, 0.5504, 0.7731], ["O", 0.5611, 0.1757, 0.9045], ["O", 0.9896, 0.3923, 0.7864], ["O", 0.7899, 0.0935, 0.7965]]}, "structure_after_r2scan": {"lattice_angstrom": [[9.567, 5.524, 0.0], [-9.567, 5.524, 0.0], [0.0, 0.0, 47.345]], "sites_fractional": [["Ga", 0.0, 0.4992, 0.5924], ["Ga", 0.1673, 0.8339, 0.5901], ["Ga", 0.9991, 0.9973, 0.5927], ["Ga", 0.1719, 0.3353, 0.5952], ["Ga", 0.3341, 0.6677, 0.5939], ["Ga", 0.3327, 0.1661, 0.5935], ["Ga", 0.51, 0.4991, 0.5944], ["Ga", 0.6669, 0.8378, 0.5933], ["Ga", 0.4931, 0.9982, 0.5946], ["Ga", 0.667, 0.3332, 0.5907], ["Ga", 0.8354, 0.6703, 0.5903], ["Ga", 0.8322, 0.1653, 0.5936], ["N", 0.1673, 0.6653, 0.5792], ["N", 0.332, 0.0005, 0.5778], ["N", 0.1659, 0.1681, 0.5799], ["N", 0.3392, 0.5001, 0.5811], ["N", 0.4988, 0.8344, 0.5796], ["N", 0.5007, 0.3324, 0.5787], ["N", 0.6681, 0.6706, 0.5792], ["N", 0.8327, 0.0012, 0.579], ["N", 0.6657, 0.1652, 0.58], ["N", 0.8343, 0.501, 0.5785], ["N", 0.001, 0.8336, 0.5781], ["N", 0.0026, 0.3324, 0.5804], ["Ga", 0.1673, 0.6664, 0.5378], ["Ga", 0.3341, 0.0009, 0.5375], ["Ga", 0.1668, 0.1673, 0.5385], ["Ga", 0.3341, 0.4997, 0.539], ["Ga", 0.4997, 0.8338, 0.5384], ["Ga", 0.4994, 0.3332, 0.5378], ["Ga", 0.666, 0.6673, 0.5379], ["Ga", 0.8329, 0.0001, 0.538], ["Ga", 0.6662, 0.1655, 0.5382], ["Ga", 0.8338, 0.5001, 0.5373], ["Ga", 0.0003, 0.834, 0.5371], ["Ga", 0.0008, 0.3326, 0.5385], ["N", 0.0, 0.5, 0.5242], ["N", 0.1667, 0.8333, 0.5242], ["N", 0.0, 0.0, 0.5242], ["N", 0.1667, 0.3333, 0.5242], ["N", 0.3333, 0.6667, 0.5242], ["N", 0.3333, 0.1667, 0.5242], ["N", 0.5, 0.5, 0.5242], ["N", 0.6667, 0.8333, 0.5242], ["N", 0.5, 0.0, 0.5242], ["N", 0.6667, 0.3333, 0.5242], ["N", 0.8333, 0.6667, 0.5242], ["N", 0.8333, 0.1667, 0.5242], ["Ga", 0.0, 0.5, 0.4829], ["Ga", 0.1667, 0.8333, 0.4829], ["Ga", 0.0, 0.0, 0.4829], ["Ga", 0.1667, 0.3333, 0.4829], ["Ga", 0.3333, 0.6667, 0.4829], ["Ga", 0.3333, 0.1667, 0.4829], ["Ga", 0.5, 0.5, 0.4829], ["Ga", 0.6667, 0.8333, 0.4829], ["Ga", 0.5, 0.0, 0.4829], ["Ga", 0.6667, 0.3333, 0.4829], ["Ga", 0.8333, 0.6667, 0.4829], ["Ga", 0.8333, 0.1667, 0.4829], ["N", 0.1667, 0.6667, 0.4694], ["N", 0.3333, 1.0, 0.4694], ["N", 0.1667, 0.1667, 0.4694], ["N", 0.3333, 0.5, 0.4694], ["N", 0.5, 0.8333, 0.4694], ["N", 0.5, 0.3333, 0.4694], ["N", 0.6667, 0.6667, 0.4694], ["N", 0.8333, 1.0, 0.4694], ["N", 0.6667, 0.1667, 0.4694], ["N", 0.8333, 0.5, 0.4694], ["N", 0.0, 0.8333, 0.4694], ["N", 1.0, 0.3333, 0.4694], ["Ga", 0.1667, 0.6667, 0.428], ["Ga", 0.3333, 1.0, 0.428], ["Ga", 0.1667, 0.1667, 0.428], ["Ga", 0.3333, 0.5, 0.428], ["Ga", 0.5, 0.8333, 0.428], ["Ga", 0.5, 0.3333, 0.428], ["Ga", 0.6667, 0.6667, 0.428], ["Ga", 0.8333, 1.0, 0.428], ["Ga", 0.6667, 0.1667, 0.428], ["Ga", 0.8333, 0.5, 0.428], ["Ga", 0.0, 0.8333, 0.428], ["Ga", 1.0, 0.3333, 0.428], ["N", 0.0, 0.5, 0.4145], ["N", 0.1667, 0.8333, 0.4145], ["N", 0.0, 0.0, 0.4145], ["N", 0.1667, 0.3333, 0.4145], ["N", 0.3333, 0.6667, 0.4145], ["N", 0.3333, 0.1667, 0.4145], ["N", 0.5, 0.5, 0.4145], ["N", 0.6667, 0.8333, 0.4145], ["N", 0.5, 0.0, 0.4145], ["N", 0.6667, 0.3333, 0.4145], ["N", 0.8333, 0.6667, 0.4145], ["N", 0.8333, 0.1667, 0.4145], ["Ga", 0.0, 0.5, 0.3732], ["Ga", 0.1667, 0.8333, 0.3732], ["Ga", 0.0, 0.0, 0.3732], ["Ga", 0.1667, 0.3333, 0.3732], ["Ga", 0.3333, 0.6667, 0.3732], ["Ga", 0.3333, 0.1667, 0.3732], ["Ga", 0.5, 0.5, 0.3732], ["Ga", 0.6667, 0.8333, 0.3732], ["Ga", 0.5, 0.0, 0.3732], ["Ga", 0.6667, 0.3333, 0.3732], ["Ga", 0.8333, 0.6667, 0.3732], ["Ga", 0.8333, 0.1667, 0.3732], ["N", 0.1667, 0.6667, 0.3597], ["N", 0.3333, 1.0, 0.3597], ["N", 0.1667, 0.1667, 0.3597], ["N", 0.3333, 0.5, 0.3597], ["N", 0.5, 0.8333, 0.3597], ["N", 0.5, 0.3333, 0.3597], ["N", 0.6667, 0.6667, 0.3597], ["N", 0.8333, 1.0, 0.3597], ["N", 0.6667, 0.1667, 0.3597], ["N", 0.8333, 0.5, 0.3597], ["N", 0.0, 0.8333, 0.3597], ["N", 1.0, 0.3333, 0.3597], ["H", 0.3333, 1.0, 0.3381], ["H", 0.1667, 0.1667, 0.3381], ["H", 0.3333, 0.5, 0.3381], ["H", 0.5, 0.8333, 0.3381], ["H", 0.6667, 0.6667, 0.3381], ["H", 0.6667, 0.1667, 0.3381], ["H", 0.8333, 0.5, 0.3381], ["H", 0.0, 0.8333, 0.3381], ["H", 1.0, 0.3333, 0.3381], ["Ga", 0.001, 0.5015, 0.9985], ["Ga", 0.1652, 0.8322, 0.0024], ["Ga", 0.998, 1.0, 0.9976], ["Ga", 0.1641, 0.3313, 0.0009], ["Ga", 0.3337, 0.6663, 0.9978], ["Ga", 0.3293, 0.1628, 0.9995], ["Ga", 0.4988, 0.4992, 0.0015], ["Ga", 0.6678, 0.838, 0.9983], ["Ga", 0.5016, 0.9982, 0.9996], ["Ga", 0.6646, 0.3326, 0.999], ["Ga", 0.8351, 0.6669, 0.0027], ["Ga", 0.8355, 0.1696, 0.999], ["N", 0.1686, 0.666, 0.0134], ["N", 0.334, 0.9992, 0.0131], ["N", 0.1646, 0.1636, 0.0133], ["N", 0.3323, 0.5013, 0.0133], ["N", 0.4967, 0.8311, 0.0133], ["N", 0.4977, 0.33, 0.0133], ["N", 0.6675, 0.6669, 0.0136], ["N", 0.8365, 0.0044, 0.0133], ["N", 0.6665, 0.1673, 0.0127], ["N", 0.8319, 0.4973, 0.0135], ["N", 0.0001, 0.836, 0.014], ["N", 0.9997, 0.3362, 0.0134], ["Ga", 0.1674, 0.6658, 0.0546], ["Ga", 0.3342, 0.0005, 0.0547], ["Ga", 0.1659, 0.1656, 0.0545], ["Ga", 0.3329, 0.5009, 0.0547], ["Ga", 0.4993, 0.8326, 0.0543], ["Ga", 0.4999, 0.3326, 0.0546], ["Ga", 0.6667, 0.6674, 0.0548], ["Ga", 0.8341, 0.0008, 0.0542], ["Ga", 0.667, 0.1668, 0.0543], ["Ga", 0.8332, 0.4989, 0.0548], ["Ga", 0.0, 0.8348, 0.0552], ["Ga", 0.9995, 0.3336, 0.0545], ["N", 0.0, 0.5, 0.0684], ["N", 0.1667, 0.8333, 0.0684], ["N", 0.0, 0.0, 0.0684], ["N", 0.1667, 0.3333, 0.0684], ["N", 0.3333, 0.6667, 0.0684], ["N", 0.3333, 0.1667, 0.0684], ["N", 0.5, 0.5, 0.0684], ["N", 0.6667, 0.8333, 0.0684], ["N", 0.5, 0.0, 0.0684], ["N", 0.6667, 0.3333, 0.0684], ["N", 0.8333, 0.6667, 0.0684], ["N", 0.8333, 0.1667, 0.0684], ["Ga", 0.0, 0.5, 0.1097], ["Ga", 0.1667, 0.8333, 0.1097], ["Ga", 0.0, 0.0, 0.1097], ["Ga", 0.1667, 0.3333, 0.1097], ["Ga", 0.3333, 0.6667, 0.1097], ["Ga", 0.3333, 0.1667, 0.1097], ["Ga", 0.5, 0.5, 0.1097], ["Ga", 0.6667, 0.8333, 0.1097], ["Ga", 0.5, 0.0, 0.1097], ["Ga", 0.6667, 0.3333, 0.1097], ["Ga", 0.8333, 0.6667, 0.1097], ["Ga", 0.8333, 0.1667, 0.1097], ["N", 0.1667, 0.6667, 0.1232], ["N", 0.3333, 1.0, 0.1232], ["N", 0.1667, 0.1667, 0.1232], ["N", 0.3333, 0.5, 0.1232], ["N", 0.5, 0.8333, 0.1232], ["N", 0.5, 0.3333, 0.1232], ["N", 0.6667, 0.6667, 0.1232], ["N", 0.8333, 1.0, 0.1232], ["N", 0.6667, 0.1667, 0.1232], ["N", 0.8333, 0.5, 0.1232], ["N", 0.0, 0.8333, 0.1232], ["N", 1.0, 0.3333, 0.1232], ["Ga", 0.1667, 0.6667, 0.1646], ["Ga", 0.3333, 1.0, 0.1646], ["Ga", 0.1667, 0.1667, 0.1646], ["Ga", 0.3333, 0.5, 0.1646], ["Ga", 0.5, 0.8333, 0.1646], ["Ga", 0.5, 0.3333, 0.1646], ["Ga", 0.6667, 0.6667, 0.1646], ["Ga", 0.8333, 1.0, 0.1646], ["Ga", 0.6667, 0.1667, 0.1646], ["Ga", 0.8333, 0.5, 0.1646], ["Ga", 0.0, 0.8333, 0.1646], ["Ga", 1.0, 0.3333, 0.1646], ["N", 0.0, 0.5, 0.1781], ["N", 0.1667, 0.8333, 0.1781], ["N", 0.0, 0.0, 0.1781], ["N", 0.1667, 0.3333, 0.1781], ["N", 0.3333, 0.6667, 0.1781], ["N", 0.3333, 0.1667, 0.1781], ["N", 0.5, 0.5, 0.1781], ["N", 0.6667, 0.8333, 0.1781], ["N", 0.5, 0.0, 0.1781], ["N", 0.6667, 0.3333, 0.1781], ["N", 0.8333, 0.6667, 0.1781], ["N", 0.8333, 0.1667, 0.1781], ["Ga", 0.0, 0.5, 0.2194], ["Ga", 0.1667, 0.8333, 0.2194], ["Ga", 0.0, 0.0, 0.2194], ["Ga", 0.1667, 0.3333, 0.2194], ["Ga", 0.3333, 0.6667, 0.2194], ["Ga", 0.3333, 0.1667, 0.2194], ["Ga", 0.5, 0.5, 0.2194], ["Ga", 0.6667, 0.8333, 0.2194], ["Ga", 0.5, 0.0, 0.2194], ["Ga", 0.6667, 0.3333, 0.2194], ["Ga", 0.8333, 0.6667, 0.2194], ["Ga", 0.8333, 0.1667, 0.2194], ["N", 0.1667, 0.6667, 0.2329], ["N", 0.3333, 1.0, 0.2329], ["N", 0.1667, 0.1667, 0.2329], ["N", 0.3333, 0.5, 0.2329], ["N", 0.5, 0.8333, 0.2329], ["N", 0.5, 0.3333, 0.2329], ["N", 0.6667, 0.6667, 0.2329], ["N", 0.8333, 1.0, 0.2329], ["N", 0.6667, 0.1667, 0.2329], ["N", 0.8333, 0.5, 0.2329], ["N", 0.0, 0.8333, 0.2329], ["N", 1.0, 0.3333, 0.2329], ["H", 0.3333, 1.0, 0.2545], ["H", 0.1667, 0.1667, 0.2545], ["H", 0.3333, 0.5, 0.2545], ["H", 0.5, 0.8333, 0.2545], ["H", 0.6667, 0.6667, 0.2545], ["H", 0.6667, 0.1667, 0.2545], ["H", 0.8333, 0.5, 0.2545], ["H", 0.0, 0.8333, 0.2545], ["H", 1.0, 0.3333, 0.2545], ["O", 0.0154, 0.7165, 0.9166], ["Mg", 0.5327, 0.21, 0.6562], ["Mg", 0.3694, 0.0594, 0.7613], ["Mg", 0.001, 0.1534, 0.646], ["O", 0.8596, 0.6681, 0.962], ["O", 0.9499, 0.862, 0.7121], ["Si", 0.173, 0.2578, 0.8936], ["Mg", 0.5308, 0.5562, 0.8323], ["Mg", 0.6329, 0.6592, 0.8822], ["O", 0.5222, 0.8638, 0.6849], ["Si", 0.4081, 0.0366, 0.888], ["O", 0.3044, 0.7551, 0.8412], ["O", 0.6881, 0.3609, 0.6313], ["O", 0.504, 0.1361, 0.791], ["Mg", 0.8341, 0.3467, 0.9406], ["Mg", 0.1476, 0.5951, 0.7168], ["Mg", 0.0614, 0.7971, 0.7371], ["O", 0.9954, 0.9921, 0.9579], ["O", 0.4989, 0.9997, 0.9599], ["Mg", 0.6771, 0.0108, 0.9424], ["Mg", 0.4868, 0.1562, 0.9425], ["O", 0.6565, 0.8395, 0.6329], ["Mg", 0.4989, 0.6503, 0.6457], ["N", 0.7239, 0.6862, 0.8142], ["N", 0.231, 0.5501, 0.7571], ["N", 0.0917, 0.3396, 0.9073], ["Mg", 0.7571, 0.4866, 0.8329], ["O", 0.2165, 0.279, 0.8585], ["Mg", 0.6693, 0.5147, 0.9448], ["Mg", 0.109, 0.6761, 0.8312], ["O", 0.5939, 0.9295, 0.8373], ["Mg", 0.9527, 0.3354, 0.8785], ["Mg", 0.755, 0.7408, 0.7293], ["Mg", 0.6799, 0.0864, 0.8702], ["O", 0.8384, 0.1856, 0.9597], ["Mg", 0.339, 0.1166, 0.7035], ["Mg", 0.5326, 0.3396, 0.7795], ["O", 0.4805, 0.068, 0.7249], ["O", 0.9775, 0.5879, 0.7326], ["Si", 0.0059, 0.6713, 0.9488], ["O", 0.3311, 0.6634, 0.956], ["Si", 0.7373, 0.6243, 0.7817], ["O", 0.1743, 0.3346, 0.6367], ["N", 0.0799, 0.0787, 0.8995], ["Mg", 0.8385, 0.2462, 0.8206], ["O", 0.1651, 0.9825, 0.7594], ["O", 0.1502, 0.2731, 0.7779], ["Mg", 0.0298, 0.8981, 0.789], ["O", 0.332, 0.6562, 0.633], ["N", 0.4642, 0.9958, 0.6343], ["O", 0.1255, 0.6928, 0.7879], ["Mg", 0.8897, 0.1891, 0.7034], ["O", 0.4158, 0.5929, 0.6853], ["Mg", 0.8203, 0.8478, 0.6538], ["Mg", 0.326, 0.8405, 0.9433], ["N", 0.0042, 0.5219, 0.9582], ["Mg", 0.5005, 0.1889, 0.8295], ["O", 0.8455, 0.4129, 0.9021], ["Mg", 0.1543, 0.478, 0.9408], ["Mg", 0.8809, 0.1655, 0.7635], ["O", 0.8349, 0.6633, 0.6307], ["Si", 0.0018, 0.0259, 0.7079], ["Mg", 0.1572, 0.5028, 0.654], ["O", 0.171, 0.8451, 0.63], ["O", 0.2491, 0.7867, 0.7366], ["O", 0.7691, 0.0558, 0.9062], ["Mg", 0.5315, 0.397, 0.7222], ["O", 0.324, 0.1571, 0.9598], ["N", 0.6686, 0.8441, 0.96], ["O", 0.965, 0.3732, 0.6872], ["O", 0.8755, 0.148, 0.8531], ["Si", 0.4569, 0.8076, 0.8548], ["O", 0.3084, 0.9698, 0.9161], ["Mg", 0.8013, 0.9749, 0.8264], ["O", 0.4635, 0.2968, 0.685], ["Si", 0.7027, 0.5134, 0.6443], ["O", 0.6699, 0.1805, 0.6815], ["O", 0.6586, 0.3366, 0.9584], ["O", 0.8806, 0.7479, 0.7651], ["O", 0.6908, 0.7422, 0.686], ["Mg", 0.4681, 0.6498, 0.7623], ["O", 0.6696, 0.6565, 0.921], ["N", 0.9324, 0.673, 0.8467], ["N", 0.6025, 0.561, 0.7573], ["O", 0.2286, 0.4687, 0.8128], ["Mg", 0.5184, 0.6672, 0.9442], ["O", 0.573, 0.7721, 0.7299], ["O", 0.1626, 0.326, 0.9622], ["O", 0.9979, 0.4988, 0.6315], ["Mg", 0.2494, 0.5461, 0.8518], ["O", 0.9749, 0.9822, 0.6305], ["Mg", 0.638, 0.0024, 0.6526], ["O", 0.4434, 0.3517, 0.817], ["O", 0.336, 0.3231, 0.9066], ["Mg", 0.674, 0.3437, 0.8817], ["Si", 0.8697, 0.7807, 0.8385], ["Mg", 0.8197, 0.8197, 0.9426], ["Mg", 0.8877, 0.0181, 0.8821], ["Mg", 0.5642, 0.9881, 0.7979], ["Mg", 0.4695, 0.8853, 0.7319], ["Si", 0.1496, 0.4221, 0.7821], ["Mg", 0.1547, 0.0006, 0.9324], ["Mg", 0.4085, 0.3116, 0.869], ["Si", 0.5475, 0.7367, 0.6965], ["Si", 0.3069, 0.9958, 0.6421], ["Mg", 0.988, 0.1644, 0.9371], ["N", 0.7037, 0.278, 0.8443], ["O", 0.1474, 0.8138, 0.9625], ["Si", 0.6406, 0.1854, 0.7163], ["O", 0.4676, 0.924, 0.8813], ["N", 0.4341, 0.8194, 0.7747], ["O", 0.7615, 0.4873, 0.7891], ["N", 0.3547, 0.0994, 0.8614], ["Mg", 0.8547, 0.463, 0.7053], ["O", 0.1593, 0.6554, 0.6774], ["O", 0.7498, 0.1494, 0.732], ["Mg", 0.1433, 0.0346, 0.8594], ["O", 0.4935, 0.491, 0.9622], ["Mg", 0.9698, 0.5976, 0.8832], ["O", 0.7934, 0.8258, 0.8642], ["O", 0.9156, 0.0499, 0.6816], ["N", 0.3335, 0.1549, 0.633], ["O", 0.8277, 0.164, 0.6337], ["O", 0.6037, 0.473, 0.8659], ["Si", 0.2626, 0.718, 0.768], ["Mg", 0.8436, 0.3355, 0.6524], ["Mg", 0.0224, 0.6698, 0.6516], ["N", 0.4643, 0.6591, 0.8621], ["O", 0.7887, 0.5205, 0.673], ["Mg", 0.1898, 0.1734, 0.7484], ["O", 0.9686, 0.1036, 0.7343], ["O", 0.3936, 0.2454, 0.7468], ["O", 0.6789, 0.342, 0.7249], ["O", 0.062, 0.5143, 0.8583], ["Mg", 0.3586, 0.3286, 0.6541], ["Mg", 0.2426, 0.2967, 0.817], ["Mg", 0.3409, 0.8032, 0.6635], ["N", 0.9904, 0.9478, 0.8265], ["Mg", 0.3276, 0.3273, 0.947], ["O", 0.1683, 0.1245, 0.7051], ["O", 0.3009, 0.9695, 0.676], ["N", 0.5453, 0.5002, 0.6352], ["Mg", 0.943, 0.5259, 0.7718], ["O", 0.551, 0.1705, 0.9029], ["O", 0.9768, 0.3673, 0.7839], ["O", 0.7723, 0.0775, 0.7956]]}, "definitions": "The barrier for holes is the channel's valence edge less the insulator's, and that for electrons is the insulator's conduction edge less the channel's. By our own rule, the glass's valence edge passes over one filled level for every 20 anions, which in oxides usually puts it 0.2 to 0.7 eV under the highest, and with nitrogen can put it further. Its conduction edge passes over up to as many empty levels that are spread over fewer than ten atoms.", "run_times": ["r²SCAN and HSE06 on the channel's crystal (4 atoms): 11 s on 16 vCPUs (Intel Xeon).", "melt, quench and vibrations of the glass with PET-MAD, 6 runs (134 atoms): 1,095 to 1,670 s each on 4 vCPUs (Intel Xeon).", "r²SCAN relaxation of the glass in the DFT code, 6 runs (134 atoms): 159 to 777 s each on 16 vCPUs (AMD EPYC, Intel Xeon).", "levels of the glass in the DFT code, once with HSE06 and twice with dielectric-dependent PBE0, 6 runs (134 atoms): 255 to 763 s each on 16 vCPUs (AMD EPYC, Intel Xeon).", "melt and quench of the insulator on the channel with PET-MAD, 10 runs (314 atoms): 781 to 4,268 s each on 16 vCPUs (AMD EPYC, Intel Xeon).", "r²SCAN relaxation of the stack in the DFT code, 10 runs (404 atoms): 307 to 988 s each on 16 vCPUs (AMD EPYC, Intel Xeon)."]}